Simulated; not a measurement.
{"material": "amorphous Hf₈₂Si₁₃Zr₅ oxynitride with 44% N", "family": "amorphous high-κ oxides", "design": {"base": "Hf", "second": "Zr", "second_percent": 5, "third": "Si", "third_percent": 13, "fourth": null, "fourth_percent": 0, "nitrogen": 44}, "nominal_atomic_percent": {"Hf": 31.07, "N": 27.33, "O": 34.78, "Si": 4.93, "Zr": 1.89}, "method": "One cell of this glass, which learned potentials quenched from the melt and DFT then relaxed. One cell's values scatter about the glass's. Springs kept the hot anions from pairing. So fast a quench leaves more disorder than a real glass has, and the composition may really crystallise or unmix. VASP then calculated the cells in r²SCAN+rVV10 at one k-point, without spin. A cell counts as relaxed if no force is over 0.15 eV/Å. A learned potential proposes how the ions follow a strain or a field, and directions in which it slides are pinned. That can leave one cell's modulus a fifth too high. The moduli are Voigt's averages, an upper bound. Neighbours are counted within 1.32 times the cation's usual distance to its three nearest anions, and their means are over the cations. The mean bond length averages each kind of bond's median. The formation energy is from the elements' crystals and molecules, whose runs had their own cutoff and k-meshes, with no correction. The electrons' responses are plain r²SCAN's. The spectrum is of independent electrons on a finer mesh, with the empty bands raised by HSE06's shift. Tauc's line is fitted where α is 30,000 to 200,000 per cm, and no gap is given where it ends well below the cells' lowest transitions. The index is at 633 nm, from ε∞ in a finite field, with that spectrum's dispersion.", "check_against_measurements": {"summary": "Against measurements on dense films and bulk glasses of oxides and oxynitrides, this method's mean error, and its root-mean-square error in a change, were: density 1% low and 5% (45 cases); Young's modulus 18% low and 21% (29 cases); index 1% high and 3% (34 cases); dielectric constant κ 3% low and 37% (76 cases); Tauc gap 13% low and 23% (31 cases, and 1 with no value). Over amorphous materials of all sorts, they were 1% high and 2% for 50 bond lengths, and 1% high and 13% for 53 coordination numbers. No formation energy or thermal conductivity was compared.", "properties": {"density": {"bar": "met", "least_change_taken_as_resolved": "12%"}, "Young's modulus": {"bar": "missed, with an error in a change of 21% (23% among films), against a bar of 11% and 64% for predicting no change", "least_change_taken_as_resolved": "26%"}, "refractive index": {"bar": "missed, with an error in a change of 4.1% among films, against a bar of 3.5% and 19% for predicting no change", "least_change_taken_as_resolved": "7%"}, "dielectric constant κ": {"bar": "missed, with an error in a change of 37% (45% among films), against a bar of 15% and 90% for predicting no change", "least_change_taken_as_resolved": "57%"}, "Tauc gap": {"bar": "missed, with an error in a change of 23%, against a bar of 9% and 39% for predicting no change", "least_change_taken_as_resolved": "26%"}, "mean bond length": {"bar": "missed, with an error in a change of 2.7% among films, against a bar of 2% and 22% for predicting no change", "least_change_taken_as_resolved": "4%"}, "mean coordination number": {"bar": "missed, with an error in a change of 13% (15% among films), against a bar of 10% and 69% for predicting no change", "least_change_taken_as_resolved": "17%"}}}, "atoms_in_the_cell": {"Hf": 32, "N": 28, "O": 36, "Si": 5, "Zr": 2}, "density_g_per_cm3": 9.01, "youngs_modulus_gpa": 170.561, "mean_coordination": 5.769, "mean_bond_length_angstrom": 2.099, "formation_energy_ev_per_atom": -2.72, "bulk_modulus_gpa": 158.175, "shear_modulus_gpa": 64.593, "failures": [], "structure_from_the_learned_potential": {"cubic_cell_side_angstrom": 10.896, "positions_angstrom": {"Hf": [[2.454, 3.423, 6.568], [8.92, 9.82, 9.913], [8.527, 7.187, 6.849], [3.653, 7.216, 5.072], [10.813, 6.754, 9.886], [0.194, 3.938, 0.552], [7.303, 9.426, 1.633], [8.283, 6.482, 1.198], [8.123, 1.875, 3.905], [5.094, 5.323, 7.375], [9.431, 2.217, 6.905], [0.097, 1.281, 9.519], [10.754, 10.103, 2.114], [6.795, 7.185, 9.329], [5.497, 9.762, 5.509], [9.004, 8.458, 4.063], [5.478, 1.746, 7.198], [7.129, 5.534, 4.046], [0.428, 2.345, 3.57], [8.446, 10.219, 6.839], [2.021, 9.117, 10.219], [2.895, 10.862, 7.686], [7.611, 3.947, 9.044], [5.072, 0.039, 10.655], [3.29, 6.117, 10.247], [8.593, 1.587, 0.689], [5.784, 3.522, 1.303], [10.52, 5.072, 5.164], [0.641, 7.065, 2.321], [2.759, 0.196, 4.568], [2.584, 1.471, 1.421], [2.858, 4.885, 2.472]], "N": [[1.57, 3.239, 2.119], [1.842, 7.18, 8.986], [5.314, 5.804, 4.956], [8.864, 6.272, 4.984], [0.458, 2.548, 7.789], [9.536, 2.226, 2.447], [1.254, 0.511, 2.925], [3.18, 1.957, 7.909], [4.162, 0.365, 6.089], [2.911, 6.917, 3.001], [7.083, 5.957, 7.667], [0.29, 8.633, 3.918], [1.341, 8.742, 1.299], [7.32, 10.823, 0.001], [3.797, 9.298, 4.159], [9.891, 8.823, 6.166], [9.415, 0.379, 8.324], [9.756, 2.796, 10.377], [10.019, 3.148, 5.081], [5.377, 10.125, 1.835], [0.845, 5.116, 6.932], [4.473, 1.941, 0.592], [10.148, 5.766, 0.796], [10.147, 0.137, 0.285], [3.287, 5.946, 6.732], [4.661, 3.441, 6.152], [8.726, 10.222, 2.902], [7.799, 8.138, 0.063]], "O": [[3.033, 10.544, 0.585], [4.218, 4.739, 0.691], [1.551, 7.635, 6.132], [0.604, 5.363, 3.511], [7.513, 5.594, 10.324], [10.69, 8.711, 9.993], [6.338, 0.406, 4.196], [0.527, 4.738, 9.563], [9.659, 7.862, 2.128], [7.43, 8.752, 5.506], [6.622, 1.81, 2.268], [3.114, 4.559, 8.914], [3.971, 1.172, 3.118], [7.111, 4.996, 2.072], [7.86, 8.713, 8.271], [9.769, 6.686, 8.284], [1.792, 2.249, 10.538], [1.519, 10.195, 6.049], [9.347, 4.177, 7.824], [3.881, 9.905, 9.156], [2.886, 4.491, 4.559], [4.729, 3.888, 3.104], [6.536, 10.87, 6.943], [4.926, 6.613, 9.136], [7.268, 3.588, 4.429], [4.787, 8.19, 6.421], [7.329, 7.505, 2.902], [5.577, 3.818, 8.741], [1.884, 2.086, 5.159], [7.143, 2.985, 10.81], [5.339, 1.289, 9.13], [8.824, 0.815, 5.516], [3.664, 7.934, 0.221], [1.793, 5.719, 0.822], [1.366, 10.63, 9.019], [7.472, 2.526, 7.49]], "Si": [[0.574, 8.887, 5.579], [1.861, 6.508, 7.365], [5.5, 0.633, 2.814], [4.527, 4.282, 4.704], [0.069, 4.148, 8.132]], "Zr": [[3.371, 8.772, 2.127], [3.804, 2.82, 9.628]]}}, "structure_relaxed_by_dft": {"cubic_cell_side_angstrom": 10.888, "positions_angstrom": {"Hf": [[2.465, 3.447, 6.601], [8.906, 9.81, 9.899], [8.462, 7.194, 6.81], [3.611, 7.179, 5.054], [10.78, 6.753, 9.839], [0.206, 3.935, 0.568], [7.294, 9.42, 1.663], [8.292, 6.482, 1.197], [8.12, 1.855, 3.913], [5.103, 5.332, 7.335], [9.427, 2.223, 6.903], [0.109, 1.298, 9.527], [10.748, 10.09, 2.108], [6.798, 7.179, 9.325], [5.478, 9.721, 5.522], [9.012, 8.465, 4.073], [5.492, 1.747, 7.189], [7.109, 5.531, 4.021], [0.443, 2.361, 3.574], [8.438, 10.227, 6.843], [2.012, 9.109, 10.217], [2.881, 10.857, 7.685], [7.606, 3.941, 9.038], [5.09, 0.039, 10.643], [3.295, 6.097, 10.227], [8.583, 1.605, 0.714], [5.793, 3.514, 1.312], [10.501, 5.085, 5.161], [0.634, 7.036, 2.287], [2.744, 0.21, 4.567], [2.595, 1.461, 1.412], [2.873, 4.87, 2.454]], "N": [[1.585, 3.233, 2.122], [1.83, 7.173, 8.979], [5.308, 5.781, 4.963], [8.84, 6.274, 4.951], [0.466, 2.552, 7.791], [9.534, 2.25, 2.452], [1.25, 0.518, 2.934], [3.204, 1.958, 7.918], [4.149, 0.35, 6.099], [2.911, 6.908, 2.983], [7.093, 5.934, 7.675], [0.297, 8.622, 3.912], [1.35, 8.735, 1.301], [7.318, 10.807, 0.023], [3.785, 9.283, 4.165], [9.867, 8.824, 6.144], [9.409, 0.387, 8.319], [9.73, 2.817, 10.379], [9.993, 3.167, 5.083], [5.365, 10.114, 1.854], [0.828, 5.116, 6.939], [4.47, 1.929, 0.586], [10.178, 5.805, 0.809], [10.13, 0.141, 0.284], [3.263, 5.911, 6.728], [4.647, 3.423, 6.143], [8.705, 10.251, 2.914], [7.782, 8.135, 0.06]], "O": [[3.033, 10.531, 0.591], [4.23, 4.703, 0.649], [1.551, 7.626, 6.124], [0.59, 5.338, 3.5], [7.561, 5.595, 10.31], [10.68, 8.706, 10.002], [6.32, 0.397, 4.221], [0.51, 4.748, 9.567], [9.661, 7.908, 2.115], [7.425, 8.733, 5.506], [6.612, 1.8, 2.277], [3.087, 4.551, 8.875], [3.965, 1.176, 3.13], [7.111, 4.992, 2.045], [7.846, 8.708, 8.273], [9.754, 6.701, 8.225], [1.764, 2.267, 10.553], [1.507, 10.194, 6.051], [9.331, 4.164, 7.846], [3.87, 9.904, 9.152], [2.892, 4.527, 4.541], [4.731, 3.89, 3.089], [6.524, 10.853, 6.922], [4.936, 6.57, 9.127], [7.239, 3.58, 4.404], [4.809, 8.105, 6.405], [7.33, 7.5, 2.887], [5.572, 3.805, 8.703], [1.885, 2.116, 5.16], [7.125, 2.984, 10.801], [5.361, 1.276, 9.121], [8.842, 0.813, 5.517], [3.664, 7.92, 0.197], [1.807, 5.69, 0.817], [1.356, 10.63, 9.028], [7.469, 2.527, 7.47]], "Si": [[0.569, 8.885, 5.579], [1.851, 6.497, 7.365], [5.491, 0.627, 2.834], [4.53, 4.258, 4.695], [0.064, 4.15, 8.136]], "Zr": [[3.376, 8.759, 2.117], [3.842, 2.841, 9.617]]}}, "run_times": ["melt and quench on the learned potential PET-MAD-S 1.6 (with VASP's single points, to correct its pressure), 6 runs (100 to 103 atoms): 6,491 to 9,574 s each on 4 vCPUs (AMD EPYC).", "r²SCAN+rVV10 relaxation in VASP, 6 runs (100 to 103 atoms): 356 to 717 s each on 16 vCPUs (AMD EPYC, Intel Xeon).", "r²SCAN response to a field in VASP, 4 runs (100 to 103 atoms): 1,825 to 2,668 s each on 16 vCPUs (AMD EPYC).", "r²SCAN+rVV10 force constants in VASP, 4 runs (100 to 103 atoms): 547 to 1,651 s each on 16 vCPUs (AMD EPYC).", "r²SCAN+rVV10 elastic constants in VASP, 6 runs (100 to 103 atoms): 849 to 1,396 s each on 16 vCPUs (AMD EPYC, Intel Xeon).", "HSE06 levels in VASP, 4 runs (100 to 103 atoms): 181 to 431 s each on 16 vCPUs (AMD EPYC, Intel Xeon).", "r²SCAN optical spectrum in VASP, 4 runs (100 to 103 atoms): 754 to 1,279 s each on 16 vCPUs (AMD EPYC)."]}